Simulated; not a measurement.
{"formula": "K3Cu2ZnF9", "space_group": "C2", "property": "Bader charges", "method": {"name": "r²SCAN+U (U = 3 eV on Cu), with Bader's analysis of the density", "program": "our DFT code", "known_error": "In our tests on over 100 crystals, our DFT code's and VASP's mean charges of an element differed by 0.01 e in the median, and by about 0.3 e at most, in perchlorates, where our DFT code's match a calculation with all the electrons."}, "notes": ["A Bader charge is not an oxidation state: in a salt it's usually smaller, and in an alloy it also counts how the atoms share the space.", "Our own script averages the atoms' charges, and gives any maximum of the density on a bond between two like atoms of a non-metal or metalloid to those atoms.", "The remaining notes are on the crystal's structure and ground state.", "In our tests on five chlorides and bromides, the gap in r²SCAN with a U was up to 1.5 eV too narrow. We have tested no fluoride, whose gap may be several eV too narrow.", "r²SCAN+U can choose the wrong magnetic order, or give one to a crystal that really has none.", "With a U, an order of the d orbitals can distort a crystal far more than it really does."], "structure": {"cell": {"a": 9.807, "b": 5.773, "c": 7.01, "beta": 91.09}, "sites": [["K", "2a", 0, 0, 0], ["K", "4c", 0.1676, 0.5141, 0.6665], ["Cu", "4c", 0.1644, 0.5038, 0.1676], ["Zn", "2b", 0, 0.0185, 0.5], ["F", "2a", 0, 0.485, 0], ["F", "4c", 0.0783, 0.7823, 0.3314], ["F", "4c", 0.0843, 0.2779, 0.3346], ["F", "4c", 0.1715, 0.0211, 0.6659], ["F", "4c", 0.2427, 0.7201, 0.9997]], "relaxed_in": "r²SCAN+U (U = 3 eV on Cu)", "starting_structure": "a calculated one from the Alexandria database"}, "values": {"mean_charges_e": {"K": 0.9, "Cu": 1.44, "Zn": 1.52, "F": -0.79}, "mean_basin_volumes_Å3": {"K": 17.6, "Cu": 8.6, "Zn": 8.3, "F": 13.4}}, "ground_state": {"method": "r²SCAN+U", "program": "our DFT code", "energy_above_hull_meV_per_atom": 10, "magnetic_order": "antiferromagnetic"}, "notes_on_the_results": {"notes": ["The remaining notes are on the crystal's structure and ground state.", "The crystal's relaxation began in space group P-3m1 with 15 atoms in the primitive cell, and didn't keep that symmetry."]}, "run_times": {"this_property": ["Our DFT code, r²SCAN+U single point with Bader charges (30 atoms, 96 k-points, spin-polarised): 3.1 min on 16 vCPUs (Intel Xeon)."]}}